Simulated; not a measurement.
{"formula": "Cs2Ag2PuTe4", "space_group": "C2/m", "property": "altermagnetism and spin splitting", "method": {"name": "r²SCAN+rVV10", "program": "dft", "known_error": "Its classing of a given order agreed with a second analysis for all 137 antiferromagnets in our tests, so it is as sure as the calculated order and structure."}, "notes": ["These values belong to the calculated collinear order, which may well not be the real one, and another order would have others.", "The values leave out spin–orbit coupling.", "The remaining notes are on the crystal's structure and ground state.", "A partly filled 5f shell has several states in r²SCAN, and a calculation can end in one that is up to 0.1 eV per atom above the lowest, with another gap and another ranking of the magnetic orders.", "The moments on plutonium are the spins alone, without the orbital moment, which opposes the spin and is usually as large or larger. The real moments on plutonium, and their order, may be quite different, or they may vanish. With five 5f electrons plutonium's real moment is about 1 μB at most, and with six it is zero, so a larger spin here doesn't mean a larger real moment.", "The ground state's band edges weren't searched for again with spin–orbit coupling, so its gap with that may be too wide. The ground state's two gaps alone don't show whether spin–orbit coupling has inverted the bands.", "r²SCAN+rVV10 can choose the wrong magnetic order, or give one to a crystal that really has none."], "caution": "The crystal's structure or ground state is in some doubt; see the notes after the results.", "structure": {"cell": {"a": 16.488, "b": 4.529, "c": 8.913, "beta": 108.64}, "sites": [["Cs", "4i", 0.1336, 0, 0.5675], ["Ag", "4i", 0.3171, 0, 0.0171], ["Pu", "2a", 0, 0, 0], ["Te", "4i", 0.1926, 0, 0.181], ["Te", "4i", 0.4854, 0, 0.228]], "relaxed_in": "r²SCAN+rVV10", "starting_structure": "a calculated one from the Alexandria database"}, "values": {"is_altermagnet": false, "largest_spin_moment_within_a_sphere_μB": 4.67}, "ground_state": {"method": "r²SCAN+rVV10", "program": "dft", "energy_above_hull_meV_per_atom": 0, "magnetic_order": "antiferromagnetic"}, "notes_on_the_results": {"notes": ["In the calculated order, spins are opposed in all of the Pu–Pu pairs at 4.53 Å. The real crystal's pattern can be another.", "It isn't an altermagnet, since a translation takes one spin's atoms to the other's, which makes the two spins' bands the same at every k-point. None of the orders that were searched is one.", "The remaining notes are on the crystal's structure and ground state.", "In r²SCAN+rVV10, a gap as narrow as this crystal's is often half the real one, or less."]}}